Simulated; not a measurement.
{"formula": "Pd2AgAu", "space_group": "I4/mmm", "property": "plasma frequency and Fermi velocity", "method": {"name": "r²SCAN", "program": "The DFT code and BoltzTraP2 26.3.1", "known_error": "In our tests on 28 metals, its plasma frequencies missed the measured ones by 13% in the median and were mostly too high, most of all in the magnets Fe and FeSn, at 1.7 and 2.6 times the measured."}, "notes": ["BoltzTraP2 interpolated the bands from 1881 irreducible k-points. The sums over the Fermi surface are at 300 K, without spin–orbit coupling. The plasma frequency is Drude's, unscreened. All electrons are taken to have one mean free path λ, which isn't calculated. Correlations that make electrons heavier are left out."], "structure": {"cell": {"a": 4.018, "c": 7.964}, "sites": [["Pd", "4d", 0, 0.5, 0.25], ["Ag", "2a", 0, 0, 0], ["Au", "2b", 0, 0, 0.5]], "relaxed_in": "r²SCAN", "starting_structure": "a calculated one from the Alexandria database"}, "values": {"plasma_frequency_eV": 5.71, "rms_fermi_velocity_1e5_m_per_s": 6.78, "resistivity_times_mean_free_path_1e-16_ohm_m2": 11.4, "lowest_plasma_frequency_eV": 5.59, "highest_plasma_frequency_eV": 5.95, "resistivity_times_mean_free_path_along_best_axis_1e-16_ohm_m2": 11.0, "resistivity_times_mean_free_path_along_worst_axis_1e-16_ohm_m2": 12.1}, "ground_state": {"method": "r²SCAN", "program": "dft", "energy_above_hull_meV_per_atom": 11, "magnetic_order": "none"}, "notes_on_the_results": {"notes": ["The plasma frequency is 5.59 eV in the ab plane and 5.95 along c, with a root mean square of 5.71. On their own k-mesh, these sums have 0.44 states per eV and atom at the Fermi level.", "The resistivity times λ is 11.0 × 10⁻¹⁶ Ω m² in the ab plane and 12.1 along c, with a harmonic mean of 11.4.", "The remaining notes are on the crystal's structure and ground state.", "The crystal lies 11 meV per atom above another structure of this formula, one built by analogy with a form of LiPd₂Au, in space group Imma."]}, "run_times": {"this_property": ["r²SCAN single point with band energies, 6 runs (4 atoms, 800 k-points): from 8 s (bands at 105 k-points) to 18 s (bands at 657 k-points) on 4 vCPUs, summing to 90 s.", "r²SCAN single point with band energies, 2 runs (4 atoms, 800 k-points): 7 s (bands at 941 k-points) and 8 s (bands at 940 k-points) on 16 vCPUs.", "BoltzTraP2, band interpolation and Boltzmann transport, 4 runs (4 atoms, 6 bands): from 9 s (105 irreducible k-points) to 33 s (1,881 irreducible k-points) on 4 vCPUs (AMD EPYC), summing to 67 s.", "Together these used 14 vCPU-minutes."]}}